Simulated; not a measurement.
{"film": "amorphous In–Ga–Zn oxide (In:Ga:Zn = 2:1:2)", "defect": "none", "method": "Plane-wave PAW DFT in VASP 6.6.1, with the potentials In_d, Ga_d_GW, Zn, O and H, at 450 eV, in a periodic amorphous cell of about 72 metal atoms, made self-consistent at the one k-point (¼, ¼, ¼). Each run begins with a rough one in PBEsol, which in a charged cell gives a BRMIX warning, as it starts from neutral atoms. Every run is a single point at a structure that r²SCAN relaxed in our DFT code, in a cell that a learned potential had quenched. r²SCAN and LAK are meta-GGAs, and HSE06 is a screened hybrid. A shift is a core electron's binding energy, as XPS sees it, less its element's mean in the perfect cell. An initial-state shift has no hole, and is that of the depth of r²SCAN's 1s level, for the metals too. A shift with the hole comes from the cost in total energy of taking an electron from one atom's O 1s, In 3d, Ga 2p or Zn 2p shell and out of the cell, while the valence electrons relax, without spin, and the atoms and the other core electrons are held. That cost less the 1s level's depth is set against its mean over eight O, or two atoms of that metal, drawn at random from the perfect cell, and the difference is added to the initial-state shift. So a cell's drawn atoms of one element have the same mean shift in every method, and the methods' agreement on the metals is partly by construction. The crystals were relaxed in r²SCAN in VASP, and then run likewise. In, Ga and Zn count as bonded to O within 2.65, 2.35 and 2.5 Å, and to H within 2.45, 2.2 and 2.25, and H to O within 1.3.", "film's_making": "The film is modelled by 7 cubic, periodic and stoichiometric cells of 161 atoms, with no surface and no hydrogen of their own. A learned potential cooled each from a melt, at 10 K/ps from 1,900 to 700 K, at no pressure. 1 more of this film's cells was dropped for beginning to crystallise. r²SCAN relaxed the cells to zero pressure, though a cube keeps a shear stress of about 1 GPa, and aged them: it put a vacancy (neutral, and +2) or a proton at each O, or a hydride beside each metal atom, relaxed, undid that and relaxed again, and kept any form that was over 0.04 eV lower with no O–O or metal–metal bond. A wider search can still find lower ones. A sputtered or ALD film isn't made so, and its structure may differ.", "known_errors": "An initial-state shift can have the wrong sign beside a defect: in our first 450 or so defects, r²SCAN's hole added 0.4 to 1.0 eV at a hydroxyl, and took 0.3 to 1.0 eV from a metal with trapped electrons, 0.2 ± 0.1 from a hydride's metal and 0.1 ± 0.2 from an O beside a vacancy. Beside a charged defect that was alone, with no free carriers, the shifts would be roughly 0.2 eV higher for each positive charge and lower for each negative one, which can be 100% of them, and that isn't added. The few drawn atoms leave the zero of the shifts with a hole unsure by about 0.04 eV, or 8% of a shift of 0.5 eV. In five defects' cells, a cutoff of 600 eV or four k-points moved r²SCAN's shifts by at most 0.01 eV, or 2% of their mean size. Between gases, such shifts were within about 5% of those of PySCF with all electrons, though each metal had only two or three gases. No larger cell was tried, and no second code has repeated a film.", "lab_check": "Against hydroxyls' measured O 1s shifts in eight crystalline hydroxides and oxyhydroxides, r²SCAN's were 14% (0.16 eV) off on average, mostly too small, which passes our bar of 25%. LAK's and HSE06's were 12% off. In amorphous InGaZnO₄, ZnGa₂O₄ and ZnAl₂O₄, seven separations of O 1s from a metal's line, less the same in that metal's own oxide, were 92% (0.23 eV) off in r²SCAN, which misses that bar, though the sources themselves scatter by 0.1 to 0.3 eV. The shifts of metal–metal bonds in GaSe and InSe had the right sign and were 33% too small, but are too few for a test. No shift at a vacancy or a hydride was checked.", "series": "XPS shifts: perfect cells of amorphous In–Ga–Zn oxide (In:Ga:Zn = 2:1:2)", "cell": {"name": "cell 1", "atoms": "In28 Ga14 Zn28 O91", "side_Å": 12.74, "film's_density_g/cm³": 6.03}, "atoms": [{"line": "In 3d of atom 2", "neighbours": "O at 2.08, 2.09, 2.10, 2.11 and 2.15 Å; nearest metal Ga at 2.95 Å", "initial-state_shift_in_r²SCAN_eV": -0.46, "shift_with_the_hole_eV": {"r²SCAN": -0.4, "LAK": -0.42, "HSE06": -0.4}}, {"line": "In 3d of atom 20", "neighbours": "O at 2.10, 2.11, 2.12, 2.16 and 2.32 Å; nearest metal Zn at 3.07 Å", "initial-state_shift_in_r²SCAN_eV": -0.18, "shift_with_the_hole_eV": {"r²SCAN": -0.24, "LAK": -0.21, "HSE06": -0.24}}, {"line": "Ga 2p of atom 29", "neighbours": "O at 1.81, 1.82, 1.86 and 1.91 Å; nearest metal Ga at 3.20 Å", "initial-state_shift_in_r²SCAN_eV": 0.3, "shift_with_the_hole_eV": {"r²SCAN": 0.28, "LAK": 0.29, "HSE06": 0.3}}, {"line": "Ga 2p of atom 37", "neighbours": "O at 1.80, 1.81, 1.86 and 1.86 Å; nearest metal Ga at 3.12 Å", "initial-state_shift_in_r²SCAN_eV": -0.3, "shift_with_the_hole_eV": {"r²SCAN": -0.27, "LAK": -0.29, "HSE06": -0.3}}, {"line": "Zn 2p of atom 42", "neighbours": "O at 1.88, 1.92, 2.07 and 2.17 Å; nearest metal In at 2.89 Å", "initial-state_shift_in_r²SCAN_eV": 0.04, "shift_with_the_hole_eV": {"r²SCAN": -0.05, "LAK": -0.06, "HSE06": -0.05}}, {"line": "Zn 2p of atom 53", "neighbours": "O at 1.99, 2.03, 2.06, 2.12 and 2.18 Å; nearest metal Ga at 2.90 Å", "initial-state_shift_in_r²SCAN_eV": -0.32, "shift_with_the_hole_eV": {"r²SCAN": -0.23, "LAK": -0.21, "HSE06": -0.22}}, {"line": "O 1s of atom 79", "neighbours_(and_how_many_O_each_metal_has)": "Ga at 1.92 Å (5 O), Ga at 2.05 Å (5 O), In at 2.40 Å (7 O), In at 2.44 Å (6 O)", "initial-state_shift_in_r²SCAN_eV": -0.25, "shift_with_the_hole_eV": {"r²SCAN": -0.44, "LAK": -0.44, "HSE06": -0.46}}, {"line": "O 1s of atom 108", "neighbours_(and_how_many_O_each_metal_has)": "Ga at 1.82 Å (4 O), Ga at 1.92 Å (5 O), Zn at 1.92 Å (4 O)", "initial-state_shift_in_r²SCAN_eV": 0.24, "shift_with_the_hole_eV": {"r²SCAN": 0.48, "LAK": 0.5, "HSE06": 0.48}}, {"line": "O 1s of atom 115", "neighbours_(and_how_many_O_each_metal_has)": "Ga at 1.91 Å (5 O), Zn at 1.94 Å (4 O), In at 2.07 Å (6 O)", "initial-state_shift_in_r²SCAN_eV": -0.15, "shift_with_the_hole_eV": {"r²SCAN": -0.21, "LAK": -0.23, "HSE06": -0.23}}, {"line": "O 1s of atom 127", "neighbours_(and_how_many_O_each_metal_has)": "Zn at 2.05 Å (4 O), In at 2.16 Å (5 O), In at 2.32 Å (5 O), In at 2.32 Å (5 O)", "initial-state_shift_in_r²SCAN_eV": -0.15, "shift_with_the_hole_eV": {"r²SCAN": -0.57, "LAK": -0.56, "HSE06": -0.56}}, {"line": "O 1s of atom 129", "neighbours_(and_how_many_O_each_metal_has)": "Ga at 1.81 Å (4 O), Ga at 1.85 Å (4 O), Zn at 1.95 Å (4 O)", "initial-state_shift_in_r²SCAN_eV": 0.07, "shift_with_the_hole_eV": {"r²SCAN": 0.39, "LAK": 0.39, "HSE06": 0.39}}, {"line": "O 1s of atom 133", "neighbours_(and_how_many_O_each_metal_has)": "Ga at 1.82 Å (4 O), Zn at 1.99 Å (4 O), In at 2.06 Å (5 O)", "initial-state_shift_in_r²SCAN_eV": -0.24, "shift_with_the_hole_eV": {"r²SCAN": -0.11, "LAK": -0.1, "HSE06": -0.1}}, {"line": "O 1s of atom 143", "neighbours_(and_how_many_O_each_metal_has)": "Ga at 1.86 Å (5 O), Ga at 1.91 Å (5 O), In at 2.15 Å (5 O)", "initial-state_shift_in_r²SCAN_eV": -0.39, "shift_with_the_hole_eV": {"r²SCAN": -0.32, "LAK": -0.34, "HSE06": -0.32}}, {"line": "O 1s of atom 155", "neighbours_(and_how_many_O_each_metal_has)": "Zn at 1.96 Å (4 O), Zn at 2.06 Å (5 O), In at 2.11 Å (4 O), In at 2.17 Å (6 O)", "initial-state_shift_in_r²SCAN_eV": 0.4, "shift_with_the_hole_eV": {"r²SCAN": 0.31, "LAK": 0.3, "HSE06": 0.33}}], "initial-state_shifts_of_all_its_atoms_in_r²SCAN_eV": {"In": {"atoms": 28, "standard_deviation": 0.23, "least": -0.51, "most": 0.51, "mean_by_neighbours,_where_three_or_more_have_them": {"the 16 with 5 O": 0.01, "the 9 with 6 O": -0.02}}, "Ga": {"atoms": 14, "standard_deviation": 0.21, "least": -0.3, "most": 0.35, "mean_by_neighbours,_where_three_or_more_have_them": {"the 9 with 4 O": 0.04, "the 5 with 5 O": -0.08}}, "Zn": {"atoms": 28, "standard_deviation": 0.19, "least": -0.36, "most": 0.32, "mean_by_neighbours,_where_three_or_more_have_them": {"the 21 with 4 O": 0.04, "the 6 with 5 O": -0.17}}, "O": {"atoms": 91, "standard_deviation": 0.31, "least": -0.81, "most": 1.14, "mean_by_neighbours,_where_three_or_more_have_them": {"the 7 with Ga2Zn": 0.14, "the 4 with GaZn3": -0.02, "the 3 with In2Ga2": -0.09, "the 8 with In2GaZn": 0.09, "the 10 with In2Zn": -0.37, "the 13 with In2Zn2": 0.15, "the 4 with In3": -0.1, "the 8 with In3Zn": -0.04, "the 11 with InGaZn": -0.05, "the 6 with InGaZn2": 0.02, "the 6 with InZn3": 0.03}}}, "mean_binding_energy_of_O_1s_less_a_metal_line's,_less_the_same_in_its_crystalline_oxide_eV": {"In 3d, against In₂O₃": {"r²SCAN": 0.12, "LAK": 0.13, "HSE06": 0.09}, "Ga 2p, against β-Ga₂O₃": {"r²SCAN": -0.3, "LAK": -0.27, "HSE06": -0.32}, "Zn 2p, against ZnO": {"r²SCAN": -0.45, "LAK": -0.44, "HSE06": -0.42}}, "mean_seconds_for_one_hole_on_16_vCPUs,_with_the_last_two_starting_from_r²SCAN's_orbitals": {"the start in PBEsol": 266, "r²SCAN": 404, "LAK": 506, "HSE06": 2537}, "run_times": ["r²SCAN ground state, with core levels and field gradients, in VASP (161 atoms): 555 s on 16 vCPUs (Intel Xeon).", "single points with a core hole in r²SCAN, then LAK, then HSE06, in VASP, 14 runs (161 atoms): 3,033 to 4,752 s each on 16 vCPUs (AMD EPYC, Intel Xeon).", "LAK ground state, with core levels and field gradients, in VASP (161 atoms): 770 s on 16 vCPUs (AMD EPYC).", "HSE06 ground state, with core levels and field gradients, in VASP (161 atoms): 2,908 s on 16 vCPUs (AMD EPYC)."]}